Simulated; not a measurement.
{"formula": "Cd2OS", "space_group": "Cm", "property": "Seebeck coefficient against doping and temperature", "of": {"carriers": "electrons"}, "method": {"name": "Boltzmann equation at a constant relaxation time, on HSE06's bands with spin–orbit coupling, as our own script fitted them to its levels and r²SCAN's", "program": "The DFT code and BoltzTraP2 26.3.1", "known_error": "In our tests on 16 doped crystals with gaps under 1 eV in r²SCAN, it missed 66 measured coefficients by 20 μV/K in the median, and nine in ten by under 70."}, "notes": ["BoltzTraP2 interpolated the bands from 371 k-points that symmetry leaves distinct, and misses further points near the edges by about 2 meV.", "Each mass is that of one parabolic band with as many electrons and the same conductivity or Seebeck coefficient.", "The values without an axis are for grains of all orientations side by side. In so low a symmetry the axes are the conductivity's principal ones, which are found anew at each doping and temperature.", "While one sign of carrier conducts, the coefficient depends on how the relaxation time changes with energy, and not on its length. The second set of values has scattering in proportion to the density of states, which in doped crystals missed measurements by more, nearly always falling short, and sometimes had the wrong sign.", "The highest power factor is sought among the dopings of 10¹⁷ to 10²¹ per cm³ that give the coefficient the carriers' own sign, and leave the Fermi level within 0.5 eV of the gap.", "Doping only moves the Fermi level in the static crystal's bands, which is crude at 10²¹ per cm³. Phonon drag and polarons are left out, and whether the crystal can be so doped or so heated isn't calculated.", "The remaining notes are on the crystal's structure and ground state.", "The gap of an oxide of Zn, Cd, In or tetravalent Sn in r²SCAN is often half the real one."], "caution": "Some of these results are doubtful; see the notes after them.", "values": {"net_doping_per_cm3": [1e+18, 1e+19, 1e+20, 1e+21], "seebeck_coefficient_microvolt_per_K": {"300 K": [-256, -96, -26, null], "600 K": [-348, -166, -52, null], "900 K": [-404, -216, -77, null]}, "seebeck_coefficient_with_scattering_by_density_of_states_microvolt_per_K": {"300 K": [-206, -60, -9, null], "600 K": [-292, -116, -20, null], "900 K": [-344, -158, -33, null]}, "seebeck_coefficient_by_axis_microvolt_per_K": {"best conducting": {"300 K": [-257, -97, -27, null], "600 K": [-348, -167, -53, null], "900 K": [-405, -217, -78, null]}, "second": {"300 K": [-257, -97, -26, null], "600 K": [-349, -167, -53, null], "900 K": [-406, -217, -78, null]}, "third": {"300 K": [-256, -95, -26, null], "600 K": [-346, -164, -51, null], "900 K": [-402, -214, -76, null]}}, "conductivity_over_relaxation_time_1e18_per_ohm_m_s": {"300 K": [0.17, 1.6, 12, null], "600 K": [0.16, 1.5, 12, null], "900 K": [0.15, 1.4, 12, null]}, "conductivity_over_relaxation_time_by_axis_1e18_per_ohm_m_s": {"best conducting": {"300 K": [0.18, 1.7, 13, null], "600 K": [0.17, 1.6, 12, null], "900 K": [0.16, 1.5, 12, null]}, "second": {"300 K": [0.17, 1.6, 12, null], "600 K": [0.16, 1.5, 12, null], "900 K": [0.15, 1.4, 12, null]}, "third": {"300 K": [0.17, 1.6, 11, null], "600 K": [0.15, 1.5, 11, null], "900 K": [0.14, 1.4, 11, null]}}, "undoped_seebeck_coefficient_microvolt_per_K": {"900 K": -464}, "undoped_seebeck_coefficient_with_scattering_by_density_of_states_microvolt_per_K": {"900 K": -634}, "undoped_seebeck_coefficient_by_axis_microvolt_per_K": {"best conducting": {"900 K": -152}, "second": {"900 K": -667}, "third": {"900 K": -685}}, "undoped_conductivity_over_relaxation_time_1e18_per_ohm_m_s": {"900 K": 0.0055}, "undoped_conductivity_over_relaxation_time_by_axis_1e18_per_ohm_m_s": {"best conducting": {"900 K": 0.0067}, "second": {"900 K": 0.0051}, "third": {"900 K": 0.0048}}, "undoped_carriers_of_each_sign_per_cm3": {"900 K": 3.2e+16}, "fermi_level_above_the_conduction_band_bottom_eV": {"300 K": [-0.01, 0.1, 0.41, null], "600 K": [-0.08, 0.07, 0.4, null], "900 K": [-0.17, 0.03, 0.39, null]}, "conductivity_mass_in_electron_masses": {"300 K": [0.16, 0.18, 0.24, null], "600 K": [0.18, 0.19, 0.24, null], "900 K": [0.19, 0.2, 0.24, null]}, "seebeck_mass_in_electron_masses": {"300 K": [0.15, 0.16, 0.19, null], "600 K": [0.16, 0.16, 0.19, null], "900 K": [0.17, 0.17, 0.19, null]}, "highest_power_factor_over_relaxation_time_1e10_W_per_m_K2_s": {"300 K": 1.6, "600 K": 4.3, "900 K": 7.8}, "doping_at_that_power_factor_per_cm3": {"300 K": 5e+18, "600 K": 2e+19, "900 K": 3e+19}, "seebeck_coefficient_at_that_power_factor_microvolt_per_K": {"300 K": -132, "600 K": -133, "900 K": -133}, "gap_of_these_bands_eV": 1.19}, "structure": {"cell": {"a": 12.881, "b": 3.899, "c": 6.564, "beta": 102.65}, "sites": [["Cd", "2a", 0, 0, 0], ["Cd", "2a", 0.2127, 0, 0.697], ["Cd", "2a", 0.4479, 0, 0.4121], ["Cd", "2a", 0.7349, 0, 0.1439], ["O", "2a", 0.1714, 0, 0.003], ["O", "2a", 0.9079, 0, 0.2484], ["S", "2a", 0.4148, 0, 0.7768], ["S", "2a", 0.6493, 0, 0.4601]], "relaxed_in": "r²SCAN", "starting_structure": "a calculated one from the Alexandria database"}, "ground_state": {"method": "r²SCAN", "program": "dft", "energy_above_hull_meV_per_atom": 82, "magnetic_order": "none"}, "notes_on_the_results": {"notes": ["The bands are r²SCAN's, corrected by a fit to HSE06's own levels at 42 k-points. Near the edges the fit misses a point that is left out of it by about 4 meV, on average.", "The bands have a gap of 1.19 eV, against a gap of 0.56 eV in r²SCAN with spin–orbit coupling.", "Within 0.3 eV of their bottom, the conduction bands have minima at Γ (one valley).", "The undoped values hang on the gap, and the coefficient above all on the assumption that electrons and holes have the same relaxation time. At 900 K they hold only for a perfect crystal, since a real one's defects can outnumber so few carriers. At 300 and 600 K the gap is too wide for the sums to give them.", "A null Seebeck coefficient at one doping is where the Fermi level would lie over 0.5 eV beyond the gap, which wasn't calculated.", "The remaining notes are on the crystal's structure and ground state.", "Another structure of this formula, one from Alexandria in space group I-42d, lies 10 meV per atom below the crystal."]}, "run_times": {"this_property": ["r²SCAN+SOC single point with band energies, 8 runs (8 atoms, 128 k-points): from 13 s (bands at 12 k-points) to 31 s (bands at 113 k-points) on 16 vCPUs (AMD EPYC), summing to 2.8 min.", "Gaussian-process model of a hybrid's correction to the bands, 3 runs: 2 to 3 s each on 4 vCPUs (AMD EPYC), summing to 7 s.", "HSE06+SOC single point with band energies, 2 runs (8 atoms, 30 k-points, light settings): 83 s (bands at 12 k-points) and 1.9 min (bands at 18 k-points) on 16 vCPUs (AMD EPYC).", "BoltzTraP2, band interpolation and Boltzmann transport (8 atoms, 12 bands, 371 irreducible k-points): 27 s on 4 vCPUs (AMD EPYC).", "BoltzTraP2, band interpolation and search for valleys (8 atoms, 12 bands, 371 irreducible k-points): 22 s on 4 vCPUs (AMD EPYC).", "Together these used 1.7 vCPU-hours."]}}